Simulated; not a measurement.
{"formula": "Na8P2S", "space_group": "C2/m", "property": "effective masses", "method": {"name": "r²SCAN without spin–orbit coupling or phonons, as the bare bands' conductivity masses, averaged over each edge's carriers at 300 K", "program": "The DFT code and BoltzTraP2 26.3.1", "known_error": "In our tests against HSE06 with spin–orbit coupling, r²SCAN's mean masses were 8% off for the electrons of 12 semiconductors and 13% off for the holes of nine, which were mostly too light."}, "notes": ["A carrier's mass is the harmonic mean over directions.", "The distance to the next band is the least at one k-point, among the states within 0.1 eV of the edge.", "Coordinates of k are in the reciprocal axes of the conventional cell."], "values": {"electron_mass_mₑ": 0.18, "electron_masses_by_direction_mₑ": {"at 25° from [101]": 0.17, "at 23° from [10−1]": 0.18, "along b": 0.2}, "electron_density_of_states_mass_mₑ": 0.18, "effective_density_of_conduction_states_at_300_K_per_cm3": 1.8e+18, "conduction_bottom_at": "Γ", "distance_to_the_next_conduction_band_eV": 1.77, "hole_mass_mₑ": 1.0, "hole_masses_by_direction_mₑ": {"along b": 0.39, "along c": 3.8, "normal to the bc plane": 9.5}, "hole_density_of_states_mass_mₑ": 2.2, "effective_density_of_valence_states_at_300_K_per_cm3": 7.9e+19, "valence_top_at": "zone-boundary point k = (1, 0, 0)", "distance_to_the_next_valence_band_eV": 0.11}, "structure": {"cell": {"a": 16.834, "b": 4.789, "c": 6.702, "beta": 112.78}, "sites": [["Na", "4i", 0.1005, 0, 0.4333], ["Na", "4i", 0.1659, 0, 0.9469], ["Na", "4i", 0.2849, 0, 0.6936], ["Na", "4i", 0.4834, 0, 0.2283], ["P", "4i", 0.333, 0, 0.3278], ["S", "2a", 0, 0, 0]], "relaxed_in": "r²SCAN", "starting_structure": "a calculated one from the Alexandria database"}, "ground_state": {"method": "r²SCAN", "program": "dft", "energy_above_hull_meV_per_atom": 33, "magnetic_order": "none"}, "notes_on_the_results": {"notes": ["The remaining notes are on the crystal's structure and ground state.", "At its size, the gap in r²SCAN is typically 20 to 40% too narrow, by our tests, and can be under half the real one."]}, "run_times": {"this_property": ["r²SCAN single point with band energies, 5 runs (11 atoms, 96 k-points): from 13 s (bands at 70 k-points) to 28 s (bands at 253 k-points) on 16 vCPUs (Intel Xeon), summing to 92 s.", "BoltzTraP2, band interpolation and Boltzmann transport (11 atoms, 5 bands, 581 irreducible k-points): 6 s on 4 vCPUs (AMD EPYC).", "Together these used 25 vCPU-minutes."]}}